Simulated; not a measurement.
{"formula": "PbF2", "space_group": "Fm-3m", "property": "relaxed structure and ground state", "method": {"name": "SCAN", "program": "VASP 6.6.1", "in_general": "The crystal is relaxed with density functional theory in VASP, a plane-wave PAW code, using SCAN, a meta-GGA functional, with spin. DFT starts from a learned potential's guess (PET-MAD or PET-OMat) where that lies near the starting structure, and from the starting structure too where the guess goes far. A few collinear magnetic orders are tried wherever a moment survives, and the relaxation keeps the starting symmetry unless such an order lowers it. All this is at 0 K, for perfectly ordered crystals, without zero-point energy, spin–orbit coupling, a Hubbard U or long-range dispersion forces. VASP gives the energies, forces and stresses, and our own optimiser moves the atoms and the cell, with the stress corrected for the finite cutoff.", "caveats": ["Spin–orbit coupling, which is left out, may narrow this gap. In our tests on 186 insulators with lead, pooled over methods from PBE and r²SCAN to hybrids and G₀W₀, it took 0.3 eV off the gap in the median, and up to 1.4."]}, "structure": {"cell": {"a": 5.906}, "sites": [["Pb", "4a", 0, 0, 0], ["F", "8c", 0.25, 0.25, 0.25]], "relaxed_in": "SCAN", "starting_structure": "a measured one from the Crystallography Open Database", "before_relaxation": {"space_group": "Fm-3m", "cell": {"a": 5.94}, "sites": [["Pb", "4a", 0, 0, 0], ["F", "8c", 0.25, 0.25, 0.25]]}}, "values": {"volume_Å3_per_atom": 17.17, "density_g_per_cm3": 7.91, "formation_energy_eV_per_atom": -2.476, "band_gap_eV": 4.82, "least_direct_gap_eV": 4.97, "magnetic_order": "none"}, "measured": ["Measured at an unlisted temperature: a = 5.940 Å (Achary and Tyagi, Powder Diffraction, 2005; COD 9014557). The relaxed volume is 1.7% smaller."], "notes_on_the_results": {"notes": ["Relaxed PbF₂: space group Fm-3m, 3 atoms in the primitive cell, 17.17 Å³ per atom, 7.91 g/cm³", "Neighbours: Pb has 8 F at 2.56 Å [PbF₈ cube]. F has 4 Pb at 2.56 Å.", "Formation energy: −2.476 eV per atom, from fcc Pb (space group Fm-3m) and F₂ molecules.", "Magnetism: no moments survive from a start with parallel spins.", "Band gap (SCAN): 4.82 eV, indirect, from W to X. The least direct gap is 4.97 eV, at X. Spin–orbit coupling, which is left out, may narrow this gap. In our tests on 186 insulators with lead, pooled over methods from PBE and r²SCAN to hybrids and G₀W₀, it took 0.3 eV off the gap in the median, and up to 1.4."]}, "run_times": {"this_calculation": ["VASP, SCAN single point (3 atoms, 5×5×5 k-mesh, spin-polarised, light settings): 23 s on 4 vCPUs (Intel Xeon).", "The learned potential PET-OMat, finite-difference Hessian to precondition DFT's relaxation, 2 runs (3 atoms): 8 to 9 s each on 4 vCPUs (AMD EPYC).", "VASP, SCAN relaxation, 2 runs (3 atoms, 3 steps): 51 s (5×5×5 k-mesh) and 73 s (7×7×7 k-mesh) on 4 vCPUs (Intel Xeon).", "VASP, SCAN single point with band energies (3 atoms, 6×6×6 k-mesh, bands at 56 k-points): 1.8 min on 4 vCPUs (AMD EPYC).", "Together these used 18 vCPU-minutes."]}}